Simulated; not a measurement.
{"formula": "AgIr(SO4)2", "space_group": "C2/m", "property": "point defect", "of": {"defect": "interstitial H"}, "method": {"name": "HSE06 supercell at one k-point, with the atoms held where r²SCAN left them after a search in PBEsol, and corrected for its size", "program": "VASP 6.6.1, with our DFT code for the band gap and the permittivities, and pydefect 0.10.1 for the correction"}, "notes": ["Charges from +1 to −1 were calculated, in a supercell of 96 atoms whose images lie 10.5 Å apart. There, at one mean-value k-point, away from Γ, VASP relaxed twelve defect structures with PBEsol, and then, with r²SCAN, the best at each charge that the defect held. A relaxation stops, often at its first step in the second functional, once it is predicted to gain under 4 meV more in the first or 8 meV in the second, and that gain is counted. One that runs out of steps may have up to 50 meV left. The size correction (after Kumagai and Oba) uses a static permittivity of 5.0 to 9.9 by axis.", "VASP then ran HSE06 on four of the defect's structures and on the perfect cell, with the atoms held. Those are the states that were stable in r²SCAN or might become so, and the hybrid hasn't tested any other charge. The valence-band top is the perfect cell's highest level, moved by r²SCAN's step from its k-point to the true top, and the gap of 3.6 eV is HSE06's by our DFT code. These values leave out spin–orbit coupling, which hardly changes the ground state's gap.", "Only its likeliest places were calculated, so a lower one may have been missed. Only the nearest neighbours are listed, so longer bonds may be left out.", "In such a compound of Ir, HSE06's gap may be too wide as well as too narrow, and the levels' depths err with it.", "The remaining notes are on the crystal's structure and ground state.", "r²SCAN puts Cu's and Ag's filled d levels too high, so such a compound's gap is typically 0.8 to 1.5 eV too narrow, and can close."], "caution": "Some of these results are doubtful; see the notes after them.", "structure": {"cell": {"a": 7.971, "b": 5.164, "c": 7.334, "beta": 93.21}, "sites": [["Ag", "2a", 0, 0, 0], ["Ir", "2c", 0, 0, 0.5], ["S", "4i", 0.3666, 0, 0.7143], ["O", "4i", 0.2544, 0, 0.5464], ["O", "4i", 0.2884, 0, 0.8865], ["O", "8j", 0.0209, 0.2643, 0.2932]], "relaxed_in": "r²SCAN", "starting_structure": "a calculated one, made by putting other elements into a structure from the Materials Project or the Crystallography Open Database and relaxing it with the learned potential PET-OMat"}, "values": {"host_band_gap_eV": 3.62, "stable_charges": [1, 0, -1], "transition_levels": [{"charges": "+1/0", "above_valence_band_eV": 1.98, "below_conduction_band_eV": 1.64}, {"charges": "0/-1", "above_valence_band_eV": 2.27, "below_conduction_band_eV": 1.35}]}, "ground_state": {"method": "r²SCAN", "program": "our DFT code", "energy_above_hull_meV_per_atom": 0, "magnetic_order": "none"}, "notes_on_the_results": {"notes": ["As the Fermi level rises through the gap, the defect's charge goes from +1 to 0, then −1. (+1/0) lies 1.98 eV above the valence-band top and 1.64 eV below the conduction-band bottom. (0/−1) lies 2.27 eV above the valence-band top and 1.35 eV below the conduction-band bottom.", "Counting from the valence-band top, the study from r²SCAN's energies, in the same gap, has (+1/−1) at 1.94 eV.", "At a charge of +1, it has 1 O at 1.03 Å. At a charge of 0, with one unpaired electron and 89% of the atoms' spin on one Ir, it has 1 O at 1.01 Å, and 2 O atoms have moved 0.6 to 0.8 Å off their sites. At a charge of −1, it has 1 O at 0.97 Å, and one O atom has moved 1.4 Å away from it.", "At a charge of −1, HSE06 leaves a force of 0.9 eV/Å, net of any in the perfect cell, on an atom, so that state might gain up to some tenths of an eV by relaxing.", "In r²SCAN the lowest state at a charge of −1 came from the proton's own structure, and lies 1.14 eV below the best from the other starting structures. From +1 to that state the H stays bonded to O, and one S–O bond lengthens from 1.63 to 2.47 Å."], "on_the_method": {"known_error": "This sort of defect wasn't checked systematically, but donors' levels deeper than 0.1 eV were 0.3 eV from measured ones on average, and anion vacancies' 0.5 eV."}}, "run_times": {"this_property": ["Our DFT code, r²SCAN single point (12 atoms, 64 k-points): 7 s on 4 vCPUs (Intel Xeon 6975P-C).", "Our DFT code, HSE06 single point with band energies (12 atoms, 64 k-points, bands at 3 k-points): 55 s on 16 vCPUs (Intel Xeon).", "Our DFT code, r²SCAN single point with band energies (12 atoms, 147 k-points, bands at 4 k-points): 7 s on 4 vCPUs (AMD EPYC 9R45).", "Our DFT code, r²SCAN DFPT Γ-point phonons, permittivity and Born charges with their ground state (12 atoms, 96 k-points, further k-points of its own for the field's response): 40 s on 16 vCPUs (AMD EPYC).", "pydefect, finite-size charge corrections, 16 runs: 2 to 4 s each on 4 vCPUs, summing to 39 s.", "Its runs, timed or not, include those on the perfect crystal, and the semilocal search for the defect's structures."]}}